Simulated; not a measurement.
{"formula": "V2Co3Ir3", "space_group": "Pmmm", "property": "Mössbauer parameters", "of": {"nucleus": "193Ir"}, "method": {"name": "r²SCAN", "program": "dft", "known_error": "These runs use the DFT code's usual PAW data, as the ground state did."}, "notes": ["The hyperfine field rests on the calculated magnetic order, leaves out its orbital and dipolar parts, which can be as large, and isn't given as a value. It has hardly been tested at this nucleus, and may be several times off.", "Spin–orbit coupling is left out, which can move the gradients at and beside Ir. In our tests it moved some heavy elements' by next to nothing, and Bi's in Bi₂Se₃ by over half.", "The gradients are those of the magnetic state, whose order, uneven filling of the orbitals or slight distortion can give a site a gradient or an asymmetry that the structure's symmetry forbids.", "Where the asymmetry is near 1, the signs and Vzz's axis say little.", "The remaining notes are on the crystal's structure and ground state.", "r²SCAN puts the magnetic metals Cr, Fe and Co too low in energy beside many of their compounds, so one that has been made can seem unstable, most of all where that element is among its competing phases.", "r²SCAN can give a metal moments that are too large, or that the real one lacks, and can choose the wrong order."], "caution": "The crystal's structure or ground state is in some doubt; see the notes after the results.", "values": {"sites": {"Ir1": {"isomer_shift_mm_per_s": 1.49, "quadrupole_splitting_mm_per_s": -0.66, "Vzz_1e21_V_per_m2": -3.89, "asymmetry": 0.83, "Vzz_axis": "along b", "contact_hyperfine_field_T": null}, "Ir2": {"isomer_shift_mm_per_s": 1.27, "quadrupole_splitting_mm_per_s": 1.79, "Vzz_1e21_V_per_m2": 11.6, "asymmetry": 0.12, "Vzz_axis": "along c", "contact_hyperfine_field_T": null}, "Ir3": {"isomer_shift_mm_per_s": 1.29, "quadrupole_splitting_mm_per_s": 1.39, "Vzz_1e21_V_per_m2": 8.98, "asymmetry": 0.03, "Vzz_axis": "along c", "contact_hyperfine_field_T": null}}, "mean_isomer_shift_mm_per_s": 1.35}, "structure": {"cell": {"a": 3.72, "b": 3.723, "c": 7.226}, "sites": [["V", "2q", 0, 0, 0.2476], ["Co", "1e", 0, 0.5, 0], ["Co", "2t", 0.5, 0.5, 0.2482], ["Ir", "1b", 0.5, 0, 0], ["Ir", "1d", 0.5, 0, 0.5], ["Ir", "1g", 0, 0.5, 0.5]], "relaxed_in": "r²SCAN", "starting_structure": "a calculated one from the Alexandria database"}, "ground_state": {"method": "r²SCAN", "program": "dft", "energy_above_hull_meV_per_atom": 81, "magnetic_order": "antiferromagnetic", "kind_of_order_is_decided_in_this_method": false}, "notes_on_the_results": {"notes": ["The parameters are for atoms at rest. Velocities are for the γ ray of 73 keV. The splitting has the sign of eQVzz, for the ground level's tabulated quadrupole moment Q of +751 mb (Stone, IAEA, INDC(NDS)-0833, 2021). A site's number counts its element's sites in the structure's order.", "At Ir1 the calculation gives a contact hyperfine field of zero.", "At Ir2 the calculation gives a contact hyperfine field of zero.", "At Ir3 the calculation gives a contact hyperfine field of zero.", "By Löwdin's projections in the DFT code, Ir1's d orbitals hold 7.99 electrons, and dxy + dx²−y² − (dxz + dyz)/2 − dz² is −0.04, with z along the axis of Vzz; Ir2's d orbitals hold 7.94 electrons, and dxy + dx²−y² − (dxz + dyz)/2 − dz² is −0.06, with z along the axis of Vzz; Ir3's d orbitals hold 7.94 electrons, and dxy + dx²−y² − (dxz + dyz)/2 − dz² is −0.06, with z along the axis of Vzz. These counts move charge from anions to cations, so they compare only between sites with like neighbours, and to about 0.03 electron. A positive imbalance makes Vzz more positive, but uneven p orbitals, which aren't counted, often outweigh it.", "The isomer shift is against Ir metal, from the density at the nucleus by a straight line that is fitted to the measured shifts of 7 sites. So few sites make the known error itself unsure, and five of them are complex ions, which we calculated in salts of our own choice.", "The remaining notes are on the crystal's structure and ground state.", "The magnetic order is undecided, since the lowest states are too close to rank with confidence."]}, "run_times": {"this_property": ["r²SCAN single point with electric field gradients (16 atoms, 864 k-points, spin-polarised): 1.7 min on 16 vCPUs (Intel Xeon).", "r²SCAN single point with electric field gradients on a coarser k-mesh as a check (16 atoms, 448 k-points, spin-polarised): 3.3 min on 16 vCPUs (Intel Xeon).", "r²SCAN single point (16 atoms, 448 k-points, spin-polarised): 66 s on 16 vCPUs (AMD EPYC).", "Together these used 98 vCPU-minutes."]}}